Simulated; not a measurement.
{"material": "amorphous Zr₅₈Ta₄₂ oxide", "family": "amorphous high-κ oxides", "design": {"base": "Zr", "second": "Ta", "second_percent": 42, "third": null, "third_percent": 0, "fourth": null, "fourth_percent": 0, "nitrogen": 0}, "nominal_atomic_percent": {"O": 68.85, "Ta": 13.08, "Zr": 18.07}, "method": "One cell of this glass, which learned potentials quenched from the melt and DFT then relaxed. One cell's values scatter about the glass's. Springs kept the hot anions from pairing. So fast a quench leaves more disorder than a real glass has, and the composition may really crystallise or unmix. VASP then calculated the cells in r²SCAN+rVV10 at one k-point, without spin. A cell counts as relaxed if no force is over 0.15 eV/Å. A learned potential proposes how the ions follow a strain or a field, and directions in which it slides are pinned. That can leave one cell's modulus a fifth too high. The moduli are Voigt's averages, an upper bound. Neighbours are counted within 1.32 times the cation's usual distance to its three nearest anions, and their means are over the cations. The mean bond length averages each kind of bond's median. The formation energy is from the elements' crystals and molecules, whose runs had their own cutoff and k-meshes, with no correction. The electrons' responses are plain r²SCAN's. The spectrum is of independent electrons on a finer mesh, with the empty bands raised by HSE06's shift. Tauc's line is fitted where α is 30,000 to 200,000 per cm, and no gap is given where it ends well below the cells' lowest transitions. The index is at 633 nm, from ε∞ in a finite field, with that spectrum's dispersion.", "check_against_measurements": {"summary": "Against measurements on dense films and bulk glasses of oxides and oxynitrides, this method's mean error, and its root-mean-square error in a change, were: density 1% low and 5% (45 cases); Young's modulus 18% low and 21% (29 cases); index 1% high and 3% (34 cases); dielectric constant κ 3% low and 37% (76 cases); Tauc gap 13% low and 23% (31 cases, and 1 with no value). Over amorphous materials of all sorts, they were 1% high and 2% for 50 bond lengths, and 1% high and 13% for 53 coordination numbers. No formation energy or thermal conductivity was compared.", "properties": {"density": {"bar": "met", "least_change_taken_as_resolved": "12%"}, "Young's modulus": {"bar": "missed, with an error in a change of 21% (23% among films), against a bar of 11% and 64% for predicting no change", "least_change_taken_as_resolved": "26%"}, "refractive index": {"bar": "missed, with an error in a change of 4.1% among films, against a bar of 3.5% and 19% for predicting no change", "least_change_taken_as_resolved": "7%"}, "dielectric constant κ": {"bar": "missed, with an error in a change of 37% (45% among films), against a bar of 15% and 90% for predicting no change", "least_change_taken_as_resolved": "57%"}, "Tauc gap": {"bar": "missed, with an error in a change of 23%, against a bar of 9% and 39% for predicting no change", "least_change_taken_as_resolved": "26%"}, "mean bond length": {"bar": "missed, with an error in a change of 2.7% among films, against a bar of 2% and 22% for predicting no change", "least_change_taken_as_resolved": "4%"}, "mean coordination number": {"bar": "missed, with an error in a change of 13% (15% among films), against a bar of 10% and 69% for predicting no change", "least_change_taken_as_resolved": "17%"}}}, "known_limit": "In the comparison with measurements, five of nine films with much La or Zr had a calculated κ of 1.6 to 1.8 times the measured one, though two of LaLuO₃ had a third too little. So a rise in κ that comes from adding either may not be real.", "atoms_in_the_cell": {"O": 66, "Ta": 12, "Zr": 18}, "density_g_per_cm3": 6.355, "youngs_modulus_gpa": 117.373, "mean_coordination": 6.133, "mean_bond_length_angstrom": 2.068, "formation_energy_ev_per_atom": -3.38, "bulk_modulus_gpa": 103.697, "shear_modulus_gpa": 44.753, "failures": [], "structure_from_the_learned_potential": {"cubic_cell_side_angstrom": 10.846, "positions_angstrom": {"O": [[4.24, 7.706, 9.476], [0.59, 9.701, 0.599], [8.033, 8.069, 3.16], [9.253, 2.461, 8.69], [0.943, 0.238, 6.412], [8.49, 0.495, 6.832], [8.827, 1.393, 2.703], [10.471, 3.234, 3.883], [3.721, 1.552, 9.64], [10.373, 10.464, 9.224], [2.771, 2.691, 1.099], [4.633, 4.281, 8.447], [6.863, 8.779, 10.295], [4.171, 5.516, 0.242], [4.786, 0.451, 2.352], [1.191, 1.979, 9.178], [10.721, 2.692, 6.581], [3.355, 6.144, 5.623], [3.043, 7.816, 0.857], [9.373, 6.274, 8.321], [4.583, 8.655, 6.813], [2.405, 10.053, 8.629], [4.698, 4.959, 3.252], [8.003, 5.988, 0.973], [8.116, 4.444, 6.608], [0.381, 0.717, 3.761], [2.783, 0.399, 4.809], [4.427, 2.473, 4.043], [6.504, 2.398, 7.954], [0.468, 7.939, 7.434], [8.563, 6.964, 5.678], [2.359, 8.628, 5.696], [10.5, 4.442, 9.778], [5.74, 4.357, 5.905], [8.654, 9.92, 1.086], [8.51, 3.156, 0.764], [2.784, 2.957, 6.485], [5.471, 7.677, 1.719], [10.452, 6.786, 2.101], [6.53, 0.805, 5.026], [4.803, 9.501, 4.17], [10.632, 4.268, 1.543], [1.993, 3.892, 4.226], [5.799, 2.314, 0.309], [0.308, 1.404, 0.753], [9.27, 5.534, 3.836], [7.841, 0.531, 9.816], [6.377, 6.502, 7.779], [7.429, 3.763, 3.529], [7.563, 4.422, 9.24], [0.689, 6.803, 4.56], [8.34, 8.87, 8.155], [10.57, 9.091, 3.02], [2.138, 5.744, 2.168], [3.613, 7.507, 3.393], [2.54, 6.411, 8.114], [6.101, 10.266, 8.071], [2.161, 9.404, 2.843], [4.58, 0.716, 6.472], [10.059, 8.867, 5.422], [6.031, 6.856, 4.848], [3.269, 10.6, 0.537], [0.487, 5.237, 6.724], [9.297, 7.897, 10.616], [2.276, 4.413, 9.788], [1.042, 6.806, 10.61]], "Ta": [[8.944, 3.217, 2.611], [4.153, 1.543, 0.695], [6.61, 0.801, 6.98], [8.692, 9.739, 9.998], [9.603, 7.545, 3.976], [4.475, 7.758, 5.103], [1.603, 6.692, 6.51], [2.872, 6.453, 10.0], [9.448, 7.746, 7.189], [4.739, 0.701, 4.384], [6.354, 4.622, 7.803], [4.017, 6.141, 2.032]], "Zr": [[7.416, 5.267, 4.88], [1.566, 0.101, 10.148], [4.029, 9.285, 2.116], [1.112, 8.051, 1.555], [9.788, 4.251, 7.815], [3.91, 4.12, 5.012], [0.563, 5.073, 3.349], [1.114, 2.193, 5.08], [3.058, 10.242, 6.828], [5.84, 8.295, 8.561], [10.208, 0.102, 2.001], [7.522, 2.524, 10.047], [9.803, 5.987, 0.082], [0.906, 3.254, 0.092], [0.989, 9.808, 4.573], [10.192, 0.998, 7.669], [7.463, 7.834, 1.223], [3.04, 3.057, 8.498]]}}, "structure_relaxed_by_dft": {"cubic_cell_side_angstrom": 10.836, "positions_angstrom": {"O": [[4.218, 7.682, 9.444], [0.594, 9.679, 0.603], [8.012, 8.039, 3.165], [9.24, 2.458, 8.673], [0.946, 0.225, 6.402], [8.493, 0.493, 6.838], [8.828, 1.409, 2.72], [10.484, 3.213, 3.866], [3.716, 1.519, 9.622], [10.355, 10.448, 9.217], [2.754, 2.659, 1.092], [4.62, 4.285, 8.449], [6.836, 8.794, 10.293], [4.184, 5.502, 0.24], [4.779, 0.448, 2.343], [1.181, 1.969, 9.154], [10.724, 2.69, 6.569], [3.363, 6.148, 5.631], [3.044, 7.789, 0.85], [9.383, 6.277, 8.342], [4.581, 8.664, 6.811], [2.385, 10.026, 8.617], [4.72, 4.969, 3.268], [7.99, 5.977, 0.981], [8.102, 4.443, 6.607], [0.399, 0.706, 3.745], [2.785, 0.396, 4.816], [4.388, 2.472, 4.02], [6.5, 2.418, 7.952], [0.47, 7.951, 7.424], [8.576, 6.927, 5.671], [2.369, 8.615, 5.691], [10.49, 4.42, 9.755], [5.737, 4.362, 5.907], [8.637, 9.914, 1.095], [8.515, 3.168, 0.763], [2.792, 2.954, 6.48], [5.466, 7.665, 1.714], [10.426, 6.775, 2.114], [6.535, 0.837, 5.017], [4.803, 9.504, 4.165], [10.627, 4.27, 1.541], [1.994, 3.904, 4.241], [5.791, 2.324, 0.307], [0.291, 1.397, 0.739], [9.275, 5.493, 3.837], [7.833, 0.546, 9.824], [6.372, 6.508, 7.775], [7.407, 3.75, 3.532], [7.574, 4.441, 9.238], [0.706, 6.828, 4.538], [8.318, 8.849, 8.158], [10.547, 9.084, 3.016], [2.145, 5.735, 2.168], [3.615, 7.506, 3.383], [2.502, 6.377, 8.108], [6.108, 10.274, 8.075], [2.158, 9.393, 2.841], [4.589, 0.73, 6.463], [10.037, 8.851, 5.415], [6.035, 6.864, 4.859], [3.27, 10.568, 0.527], [0.448, 5.257, 6.667], [9.266, 7.896, 10.614], [2.274, 4.401, 9.791], [1.021, 6.78, 10.611]], "Ta": [[8.941, 3.24, 2.615], [4.155, 1.532, 0.694], [6.62, 0.818, 6.975], [8.668, 9.734, 9.99], [9.593, 7.527, 3.966], [4.468, 7.76, 5.101], [1.601, 6.7, 6.491], [2.862, 6.429, 9.999], [9.439, 7.741, 7.179], [4.75, 0.704, 4.374], [6.347, 4.628, 7.804], [4.031, 6.133, 2.028]], "Zr": [[7.397, 5.261, 4.872], [1.564, 0.089, 10.142], [4.022, 9.271, 2.104], [1.103, 8.026, 1.558], [9.778, 4.25, 7.795], [3.908, 4.119, 5.01], [0.568, 5.07, 3.347], [1.125, 2.186, 5.065], [3.057, 10.249, 6.822], [5.826, 8.304, 8.552], [10.193, 0.108, 2.005], [7.52, 2.537, 10.04], [9.773, 5.978, 0.043], [0.89, 3.249, 0.089], [0.991, 9.782, 4.568], [10.205, 1.003, 7.669], [7.457, 7.83, 1.221], [3.042, 3.039, 8.49]]}}, "run_times": ["melt and quench on the learned potential PET-MAD-S 1.6 (with VASP's single points, to correct its pressure), 6 runs (96 to 103 atoms): 2,937 to 6,684 s each on 4 vCPUs (AMD EPYC, Intel Xeon).", "r²SCAN+rVV10 relaxation in VASP, 6 runs (96 to 103 atoms): 292 to 2,525 s each on 16 vCPUs (AMD EPYC, Intel Xeon).", "r²SCAN response to a field in VASP, 4 runs (96 to 103 atoms): 1,552 to 2,463 s each on 16 vCPUs (AMD EPYC).", "r²SCAN+rVV10 force constants in VASP, 4 runs (96 to 103 atoms): 435 to 682 s each on 16 vCPUs (AMD EPYC, Intel Xeon).", "r²SCAN+rVV10 elastic constants in VASP, 6 runs (96 to 103 atoms): 807 to 1,195 s each on 16 vCPUs (AMD EPYC, Intel Xeon).", "HSE06 levels in VASP, 4 runs (96 to 103 atoms): 176 to 228 s each on 16 vCPUs (AMD EPYC, Intel Xeon).", "r²SCAN optical spectrum in VASP, 4 runs (96 to 103 atoms): 609 to 1,010 s each on 16 vCPUs (AMD EPYC, Intel Xeon)."]}